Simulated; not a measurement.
{"formula": "WPt2", "space_group": "Immm", "property": "plasma frequency and Fermi velocity", "method": {"name": "r²SCAN", "program": "The DFT code and BoltzTraP2 26.3.1", "known_error": "In our tests on 28 metals, its plasma frequencies missed the measured ones by 13% in the median and were mostly too high, most of all in the magnets Fe and FeSn, at 1.7 and 2.6 times the measured."}, "notes": ["BoltzTraP2 interpolated the bands from 711 irreducible k-points. The sums over the Fermi surface are at 300 K, without spin–orbit coupling. The plasma frequency is Drude's, unscreened. All electrons are taken to have one mean free path λ, which isn't calculated. Correlations that make electrons heavier are left out."], "values": {"plasma_frequency_eV": 6.05, "rms_fermi_velocity_1e5_m_per_s": 6.15, "resistivity_times_mean_free_path_1e-16_ohm_m2": 8.92, "lowest_plasma_frequency_eV": 3.94, "highest_plasma_frequency_eV": 8.25, "resistivity_times_mean_free_path_along_best_axis_1e-16_ohm_m2": 5.12, "resistivity_times_mean_free_path_along_worst_axis_1e-16_ohm_m2": 19.3}, "structure": {"cell": {"a": 2.773, "b": 3.954, "c": 8.3}, "sites": [["W", "2a", 0, 0, 0], ["Pt", "4i", 0, 0, 0.3369]], "relaxed_in": "r²SCAN", "starting_structure": "a calculated one from the Materials Project"}, "ground_state": {"method": "r²SCAN", "program": "dft", "energy_above_hull_meV_per_atom": 0, "magnetic_order": "none"}, "notes_on_the_results": {"notes": ["The plasma frequency is 8.25 eV along a, 5.14 along b and 3.94 along c, with a root mean square of 6.05.", "The resistivity times λ is 5.12 × 10⁻¹⁶ Ω m² along a, 11.2 along b and 19.3 along c, with a harmonic mean of 8.92."]}, "run_times": {"this_property": ["r²SCAN single point with band energies, 3 runs (3 atoms, 960 k-points): from 6 s (bands at 249 k-points) to 9 s (bands at 711 k-points) on 4 vCPUs (AMD EPYC), summing to 22 s.", "BoltzTraP2, band interpolation and Boltzmann transport, 2 runs (3 atoms, 4 bands): 9 s (249 irreducible k-points) and 10 s (711 irreducible k-points) on 4 vCPUs (AMD EPYC).", "Together these used 2.7 vCPU-minutes."]}}